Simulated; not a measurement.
{"formula": "Zr2Cr4Ga3C3", "space_group": "C2/c", "property": "relaxed structure and formation energy", "method": {"name": "r²SCAN", "program": "dft", "known_error": "On magnetic metals in our tests, it missed measured formation enthalpies by 0.08 eV per atom and volumes by 2% on average. Its competing phases and elements may have used any of our builds. Put on one zero, their energies agreed within 0.13 meV per atom in nine of ten, but about one magnetic run in fifty ended in another state."}, "notes": ["A learned potential took the relaxation's first steps, and DFT finished it. No distortion of lower symmetry was looked for, except any that an order of spins or orbitals brings, so the crystal may be unstable against one.", "The hull is built from a list of measured and predicted phases of these elements, in the same method. Most of those were relaxed by a learned potential and then loosely by DFT, which in a few left the potential's cell as it was.", "In our tests the cohesive energies of 22 transition metals missed by 0.4 eV per atom on average, and a compound carries its elements' errors in proportion.", "The states at the Fermi level are averaged over about 0.1 eV.", "A label such as Cr1 counts that element's sites, in the structure's order.", "Our list of phases has no other structure of this formula, so none was compared.", "r²SCAN puts the magnetic metals Cr, Fe and Co too low in energy beside many of their compounds, so one that has been made can seem unstable, most of all where that element is among its competing phases. In our tests, the formation energies of CoSb, Co₂P, Zr₂Co, HfCo₂, FeGe, FeSi and Cr₃Si lay about 0.1 to 0.2 eV per atom above measured ones, but those of Pt's alloys with Cr or Fe (CrPt₃, FePt, FePt₃ and Fe₃Pt) lay about as far below.", "r²SCAN can give a metal moments that are too large, or that the real one lacks, and can choose the wrong order."], "structure": {"cell": {"a": 9.063, "b": 5.234, "c": 13.185, "beta": 103.33}, "sites": [["Zr", "8f", 0.0429, 0.0811, 0.8876], ["Cr", "8f", 0.1091, 0.4111, 0.0768], ["Cr", "8f", 0.227, 0.4192, 0.4231], ["Ga", "4e", 0, 0.4431, 0.25], ["Ga", "8f", 0.2368, 0.1524, 0.2504], ["C", "4c", 0.25, 0.25, 0], ["C", "8f", 0.0857, 0.257, 0.4999]], "relaxed_in": "r²SCAN", "before_relaxation": {"source": "a calculated one from the Open Quantum Materials Database", "space_group": "C2/c", "cell": {"a": 9.002, "b": 5.218, "c": 13.163, "beta": 103.49}, "sites": [["Zr", "8f", 0.0415, 0.0813, 0.8851], ["Cr", "8f", 0.1083, 0.4087, 0.0743], ["Cr", "8f", 0.2288, 0.4204, 0.4256], ["Ga", "4e", 0, 0.4316, 0.25], ["Ga", "8f", 0.2421, 0.1561, 0.25], ["C", "4c", 0.25, 0.25, 0], ["C", "8f", 0.0866, 0.2596, 0.4998]]}}, "values": {"formation_energy_eV_per_atom": -0.447, "energy_above_hull_meV_per_atom": 0, "cohesive_energy_eV_per_atom": 5.17, "band_gap_eV": 0.0, "states_at_fermi_level_per_eV_per_atom": 0.36, "unenhanced_sommerfeld_coefficient_mJ_per_K2_per_mol_of_atoms": 0.85, "density_g_per_cm3": 6.94, "volume_Å3_per_atom": 12.68, "magnetic_order": "antiferromagnetic", "kind_of_order_is_decided_in_this_method": true, "net_moment_μB_per_formula_unit": 0.0, "dimensions_of_bonding": 3, "is_polar": false, "nearest_neighbours_Å": {"Cr–C": 1.99, "Zr–C": 2.28, "Ga–Ga": 2.63}, "neighbours": {"Zr": "3 C at 2.28 Å, 8 Cr (2 at 2.98, 2 at 3.01 and 4 at 3.08 Å), 6 Ga at 3.02 to 3.30 Å and 2 Zr at 3.34 and 3.53 Å", "Cr1 and Cr2": "3 C at 1.99 to 2.00 Å, 5 Cr (2 at 2.65 and 3 at 2.97 to 3.05 Å), 3 Ga at 2.68 to 2.70 Å and 4 Zr at 2.98 to 3.08 Å", "Ga1 and Ga2": "4 Ga at 2.63 Å, 4 Cr at 2.68 to 2.70 Å and 4 Zr at 3.02 to 3.30 Å", "C1 and C2": "4 Cr at 1.99 to 2.00 Å and 2 Zr at 2.28 Å [CCr₄Zr₂ octahedron, angles 83 to 100°]"}, "lowest_mixture_of_other_formulas": [{"formula": "ZrC", "space_group": "Fm-3m", "share_of_atoms": 0.333, "formation_energy_eV_per_atom": -1.003, "structure_is_from": "the Materials Project"}, {"formula": "CrGa", "space_group": "P4/mmm", "share_of_atoms": 0.333, "formation_energy_eV_per_atom": -0.126, "structure_is_by_analogy": true}, {"formula": "Cr2GaC", "space_group": "P6_3/mmc", "share_of_atoms": 0.333, "formation_energy_eV_per_atom": -0.105, "structure_is_from": "the Materials Project"}], "energy_above_that_mixture_meV_per_atom": -36}, "notes_on_the_results": {"notes": ["Through its 3 C, Zr shares edges with 1 Zr and 2 Cr, and corners with 1 Zr (Zr–C–Zr 180°) and 8 Cr. Through its 3 C, each Cr shares edges with 1 Zr and 2 Cr, and corners with 4 Zr and 5 Cr (Cr–C–Cr 97 to 180°). That count leaves out Ga.", "The formation energy is relative to ω-Zr (lower in r²SCAN than its usual form), antiferromagnetic bcc Cr, α-Ga and graphite."]}, "run_times": {"relaxation_and_ground_state": ["The learned potential PET-OMat, first guess at the structure, which DFT may not use (24 atoms): 14 s on 4 vCPUs (AMD EPYC).", "r²SCAN single point (24 atoms, 36 k-points, spin-polarised): 71 s on 4 vCPUs (Intel Xeon).", "r²SCAN single point, 65 runs: from 10 s (24 atoms, 36 k-points, spin-polarised) to 6.6 min (24 atoms, 192 k-points, spin-polarised, light settings) on 16 vCPUs, summing to 2.0 h.", "r²SCAN relaxation, 6 runs (spin-polarised): from 43 s (24 atoms, 144 k-points, 6 steps) to 2.2 min (48 atoms, 60 k-points, 9 steps) on 16 vCPUs, summing to 6.9 min.", "r²SCAN single point with band energies (24 atoms, 297 k-points, bands at 203 k-points, spin-polarised): 91 s on 16 vCPUs (AMD EPYC).", "Together these used 35 vCPU-hours."]}}